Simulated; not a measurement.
{"compound": "Gd(C11H21Si2)3", "formula": "C33H63GdSi6", "g_per_mol": 785.6, "ligands_with_charges_guessed_from_their_bond_lengths": {"C11H21Si2": "C[Si](C)(C)c1cc[c-]([Si](C)(C)C)c1, bound by 5 C in the start"}, "crystal": "This packing is hypothetical. The start is the measured structure of Y(C11H21Si2)3 (at 173 K, Coles et al., 2012, doi:10.1021/om2009364; COD 4077884), with its Y replaced by Gd. A real crystal of the compound, if there is one, may pack or join in another way, which would probably make it less volatile. As it's used here, it's in P2_1/c and is made of molecules, with 4 C33H63GdSi6 in a primitive cell.", "method": "Plane-wave PAW DFT in VASP 6.6.1, at 520 eV, without spin–orbit coupling. rev-vdW-DF2 relaxed the crystal, with its cell and in its starting symmetry unless a mode at Γ proved clearly unstable, and the free molecule. r²SCAN-D4, r²SCAN+rVV10 and, in all but the dearest crystals, PBE0-D4 are single points on those structures. The compound is taken to stay this crystal and to evaporate whole: melting, other crystal forms, the loss of a ligand and decomposition weren't calculated, so a value doesn't show that it can be sublimed. Each molecule is in a cube that keeps it over 9 Å from its images, with a dipole correction. The crystal's k-mesh is 2×1×1 for its energies, in a primitive cell of 13.5×17.3×18.8 Å, and repeats over at least 10.5 Å for its relaxation. PBE0's exact exchange is cut off at 7 Å in both phases. No larger or smaller molecule was tried in the vapour. Its vibrations weren't calculated, so it has no vapour pressure, and the crystal's stability is untested.", "known_errors": ["In a check against measurements, rev-vdW-DF2 met our marks for enthalpies and temperatures, but missed our mark for changes between like compounds. They're mostly halides, carbonyls, cyclopentadienyls and β-diketonates, with no amide or alkoxide. Some vibrations, single points and gases' shapes were redone after its first scores.", "On 69 measured crystals the enthalpy's mean error was 13% in rev-vdW-DF2, 13% in r²SCAN-D4, 19% in r²SCAN+rVV10 and 11% in PBE0-D4, with biases of +8%, +3%, +17% and +3%. Part of that is the measurements', as two of one compound differ by 13% on average, in the 39 that have several. In rev-vdW-DF2 the change between 92 like pairs was off by 14 kJ/mol (81% of its mean size), with the right sign in 40 of the 53 changes of 10 kJ/mol or more.", "On 29, the kelvins at which a measured pressure is reached were off by 8%, 12%, 8% and 12%, in that order of methods, and the pressures by a mean 1.0, 1.6, 1.0 and 1.7 powers of ten. For the 16 metal-organics, hypothetical packings included, log10 of the calculated pressure over the measured one averaged +1.2, +1.9, +0.1 and +2.4, and 9 M(acac)3's entropies of sublimation were 12 to 20% too high, which r²SCAN+rVV10's high enthalpies offset.", "Hypothetical packings were off by 24% in 25 enthalpies and 15% in 6 temperatures, in rev-vdW-DF2. The worst temperature, ZrBr4's, was off by -44%.", "A second DFT program, our DFT code, repeated 44 early crystals' static energies on the same structures. It differed by a mean 1.5% in r²SCAN+rVV10, but was always lower in rev-vdW-DF2: by 4 to 7% for compounds with carbon, and by up to 18% for halides.", "In small crystals, 680 eV (six tested) or finer grids (five) moved the static energies by 0.6% at most. Another 3 Å on the least vacuum and the mesh's least repeat (eleven) moved them by up to 0.3%, or 2% in SbI3. A larger cell for the vibrations moved six crystals' entropies by up to 1.6%, and their lowest optical modes by up to 7%, but in 39 whose first cell had forces of over 0.04 eV/Å it moved the entropy by up to 6%, and in 17 of those a low mode by 10 to 58%. ", "For a random 30 early molecules of over 35 atoms, a longer search of the gas's shapes, from another seed, gained at most 0.6 kJ/mol (0.3% of the static energy). "], "spin": {"net_unpaired_electrons": "0", "about": "No other spin of the crystal's own molecule was calculated. The 4f shell of Gd is held in the core, and isn't counted."}, "sublimation": [{"change": "Gd(C11H21Si2)3, crystal → Gd(C11H21Si2)3, gas", "static_energy_kJ_per_mol": {"rev-vdW-DF2": 180.8, "r²SCAN-D4": 153.1, "r²SCAN+rVV10": 177.9, "PBE0-D4": 153.8, "range": "27.7 kJ/mol, 17% of their mean size"}, "enthalpy_at_298_K_kJ_per_mol_guessed_as_2RT_less": {"rev-vdW-DF2": 175.8, "r²SCAN-D4": 148.2, "r²SCAN+rVV10": 172.9, "PBE0-D4": 148.8, "range": "27.6 kJ/mol, 17% of their mean size"}}], "parts_of_the_first_static_energy_kJ_per_mol": {"parting_the_rigid_molecules_in_rev-vdW-DF2": 191.0, "their_relaxing_in_the_gas_in_rev-vdW-DF2": -10.2, "the_D4_term_of_r²SCAN-D4": 121.4, "the_D4_term_of_PBE0-D4": 192.5}, "in_rev-vdW-DF2": {"mean_bonds_Å": {"relaxed_crystal": {"Gd–C": 2.723}, "gas": {"Gd–C": 2.728}}, "crystal": {"density_g_per_cm3": 1.281, "short_contacts_between_molecules_Å": {"C···H": 2.69, "H···H": 2.26, "C···C": 3.48}, "space_group": "P2_1/c", "hall_symbol": "-P 2ybc", "cell_Å_and_degrees": [17.273, 13.529, 18.822, 90.0, 112.136, 90.0], "fractional_sites": "Gd 0.7484 0.4175 0.7994; Si 0.8346 0.1272 0.8749; Si 0.9902 0.4364 0.7763; Si 0.5205 0.2547 0.7057; Si 0.6693 0.5629 0.5872; Si 0.6816 0.4060 0.9981; Si 0.8188 0.7130 0.8735; C 0.7856 0.1140 0.9483; C 0.7739 0.0562 0.7849; C 0.9430 0.0732 0.9160; C 0.0942 0.3859 0.8432; C 0.9628 0.3830 0.6773; C 0.0011 0.5750 0.7747; C 0.5582 0.1446 0.7714; C 0.4596 0.2112 0.6048; C 0.4524 0.3355 0.7398; C 0.6133 0.6722 0.6073; C 0.7825 0.5928 0.6084; C 0.6143 0.5267 0.4834; C 0.6008 0.3052 0.9637; C 0.7839 0.3552 0.0676; C 0.6433 0.5003 0.0513; C 0.7763 0.8103 0.9207; C 0.9311 0.6921 0.9377; C 0.8135 0.7622 0.7784; C 0.8742 0.3360 0.9154; C 0.9120 0.4142 0.8910; C 0.6793 0.2892 0.6839; C 0.7135 0.3646 0.6531; C 0.6362 0.5048 0.8460; C 0.6701 0.5807 0.8152; C 0.8761 0.2950 0.7985; C 0.6010 0.4284 0.6729; C 0.7702 0.5321 0.9286; C 0.8502 0.2602 0.8575; C 0.9133 0.3904 0.8170; C 0.6089 0.3281 0.6979; C 0.6654 0.4533 0.6462; C 0.6985 0.4726 0.9176; C 0.7550 0.5987 0.8661; H 0.7692 0.0363 0.9532; H 0.7282 0.1582 0.9345; H 0.8299 0.1377 0.0052; H 0.7753 0.9768 0.7986; H 0.8014 0.0646 0.7409; H 0.7078 0.0784 0.7592; H 0.9421 0.9940 0.9296; H 0.9807 0.1118 0.9695; H 0.9753 0.0817 0.8759; H 0.1465 0.4090 0.8269; H 0.0929 0.3044 0.8443; H 0.1076 0.4119 0.9023; H 0.0104 0.4023 0.6539; H 0.9024 0.4117 0.6372; H 0.9588 0.3016 0.6783; H 0.0561 0.5936 0.7610; H 0.0114 0.6080 0.8311; H 0.9466 0.6115 0.7317; H 0.5091 0.1185 0.7910; H 0.6137 0.1620 0.8229; H 0.5744 0.0822 0.7418; H 0.3999 0.1760 0.5986; H 0.4471 0.2740 0.5649; H 0.4969 0.1569 0.5874; H 0.3940 0.2963 0.7325; H 0.4354 0.4050 0.7069; H 0.4830 0.3541 0.8011; H 0.6135 0.7347 0.5696; H 0.6427 0.6984 0.6669; H 0.5474 0.6545 0.5961; H 0.7910 0.6695 0.5930; H 0.8096 0.5436 0.5772; H 0.8192 0.5834 0.6701; H 0.6295 0.5775 0.4447; H 0.5459 0.5279 0.4672; H 0.6323 0.4513 0.4734; H 0.5992 0.2625 0.0132; H 0.6134 0.2530 0.9245; H 0.5378 0.3362 0.9335; H 0.7775 0.3367 0.1222; H 0.8346 0.4100 0.0804; H 0.8032 0.2874 0.0464; H 0.6328 0.4658 0.1001; H 0.5840 0.5340 0.0133; H 0.6892 0.5605 0.0741; H 0.7693 0.7796 0.9722; H 0.7146 0.8376 0.8823; H 0.8192 0.8741 0.9389; H 0.9381 0.6726 0.9967; H 0.9670 0.7607 0.9415; H 0.9614 0.6339 0.9166; H 0.7494 0.7828 0.7404; H 0.8377 0.7096 0.7472; H 0.8521 0.8295 0.7881; H 0.8657 0.3327 0.9698; H 0.9373 0.4813 0.9236; H 0.7021 0.2135 0.6952; H 0.7672 0.3569 0.6363; H 0.5726 0.4766 0.8205; H 0.6372 0.6198 0.7617; H 0.8690 0.2540 0.7464; H 0.5523 0.4790 0.6741; H 0.8289 0.5273 0.9781"}, "gas": {"Gd(C11H21Si2)3": {"search": "The learned potential OrbMol-v2 relaxed 40 shaken starts, with any groups turned, and no other isomer tried. DFT relaxed the shape that it has in the crystal's start, and the potential's lowest. They ended within 0.3 kJ/mol.", "ligand_atoms_at_bonding_distance": "Gd has 15 C", "dipole_D": 0.04, "structure_Å": "Gd 0.000 0.000 0.000; Si -1.500 -3.039 -2.613; Si -1.066 -2.792 3.063; Si 2.948 0.212 -3.095; Si 3.382 0.459 2.581; Si -2.099 2.456 -2.807; Si -1.665 2.703 2.870; C -1.951 -1.907 -4.048; C 0.113 -3.940 -2.972; C -2.866 -4.327 -2.440; C -2.434 -4.081 3.212; C 0.589 -3.669 3.250; C -1.302 -1.537 4.447; C 1.981 -0.740 -4.400; C 4.750 -0.333 -3.196; C 2.874 2.061 -3.444; C 3.350 2.332 2.777; C 2.631 -0.370 4.095; C 5.182 -0.086 2.455; C -1.005 2.092 -4.295; C -3.701 1.473 -2.916; C -2.533 4.290 -2.841; C -2.100 4.537 2.810; C -3.225 1.744 3.306; C -0.355 2.463 4.200; C -2.373 -1.187 -0.473; C -2.266 -1.126 0.929; C 2.112 -1.468 -0.804; C 2.219 -1.407 0.598; C 0.100 2.563 -0.826; C 0.207 2.624 0.576; C -0.750 -2.653 0.173; C 2.670 0.668 -0.233; C -1.920 1.985 0.060; C -1.417 -2.137 -0.976; C -1.238 -2.035 1.361; C 2.381 -0.166 -1.352; C 2.560 -0.064 0.984; C -1.232 2.150 -1.177; C -1.053 2.252 1.160; H -1.875 -2.456 -5.001; H -1.297 -1.026 -4.119; H -2.990 -1.550 -3.960; H -0.016 -4.605 -3.841; H 0.423 -4.568 -2.121; H 0.936 -3.249 -3.204; H -2.997 -4.903 -3.371; H -3.828 -3.848 -2.197; H -2.634 -5.037 -1.629; H -2.418 -4.573 4.198; H -2.323 -4.860 2.440; H -3.425 -3.619 3.077; H 0.598 -4.256 4.183; H 1.433 -2.965 3.293; H 0.770 -4.370 2.419; H -1.077 -2.002 5.422; H -2.343 -1.181 4.487; H -0.650 -0.657 4.341; H 2.270 -0.400 -5.408; H 0.893 -0.611 -4.304; H 2.198 -1.819 -4.345; H 5.167 -0.159 -4.202; H 5.368 0.220 -2.471; H 4.849 -1.406 -2.967; H 3.376 2.280 -4.401; H 3.390 2.640 -2.662; H 1.841 2.431 -3.521; H 3.990 2.630 3.623; H 2.339 2.714 2.977; H 3.737 2.838 1.878; H 3.067 0.054 5.015; H 2.844 -1.451 4.102; H 1.541 -0.242 4.155; H 5.746 0.171 3.367; H 5.679 0.398 1.599; H 5.252 -1.176 2.307; H -1.591 2.175 -5.225; H -0.567 1.084 -4.267; H -0.178 2.816 -4.366; H -4.281 1.800 -3.794; H -4.333 1.631 -2.027; H -3.523 0.393 -3.021; H -3.039 4.567 -3.780; H -1.626 4.909 -2.747; H -3.200 4.551 -2.004; H -2.889 4.728 2.066; H -1.222 5.139 2.527; H -2.459 4.897 3.788; H -3.986 1.829 2.513; H -3.667 2.150 4.230; H -3.026 0.676 3.476; H 0.468 3.185 4.082; H 0.080 1.453 4.193; H -0.794 2.629 5.198; H -3.075 -0.616 -1.080; H -2.871 -0.500 1.583; H 1.876 -2.361 -1.382; H 2.079 -2.245 1.280; H 0.894 2.803 -1.532; H 1.098 2.919 1.130; H 0.025 -3.420 0.147; H 2.943 1.722 -0.300; H -2.968 1.698 0.153"}}}, "run_times": ["r²SCAN single point on a molecule, to choose its spin, in VASP (103 atoms): 121 s on 32 vCPUs (AMD EPYC).", "rev-vdW-DF2 relaxation of a crystal and its cell in VASP (412 atoms): 5,216 s on 32 vCPUs (AMD EPYC).", "single points on a crystal, up to r²SCAN+rVV10, in VASP (412 atoms): 2,894 s on 32 vCPUs (AMD EPYC).", "single points on a crystal, up to PBE0, in VASP (412 atoms): 11,994 s on 32 vCPUs (AMD EPYC).", "rev-vdW-DF2 single point on a molecule in its crystal's shape, in VASP (103 atoms): 196 s on 32 vCPUs (AMD EPYC).", "a search of a molecule's shapes, with the learned potential OrbMol-v2 (103 atoms): 771 s on 8 vCPUs (Intel Xeon).", "rev-vdW-DF2 relaxation of a molecule in VASP, 2 runs (103 atoms): 1,485 to 3,309 s each on 32 vCPUs (AMD EPYC, Intel Xeon).", "single points on a molecule, up to r²SCAN+rVV10, in VASP (103 atoms): 726 s on 32 vCPUs (Intel Xeon).", "single points on a molecule, up to PBE0, in VASP (103 atoms): 570 s on 32 vCPUs (AMD EPYC)."]}